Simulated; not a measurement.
{"formula": "SmPO4", "space_group": "P2_1/c", "property": "relaxed structure and ground state", "method": {"name": "r²SCAN+D3", "program": "our DFT code", "in_general": "The crystal is relaxed with density functional theory in our DFT code, a plane-wave PAW code, using r²SCAN+D3, with spin. That is r²SCAN, a meta-GGA functional, with the D3(BJ) correction for dispersion forces. DFT starts from a learned potential's guess (PET-MAD or PET-OMat) where that lies near the starting structure, and from the starting structure too where the guess goes far. A few collinear magnetic orders are tried wherever a moment survives, and the relaxation keeps the starting symmetry unless such an order lowers it. All this is at 0 K, for perfectly ordered crystals, without zero-point energy, spin–orbit coupling or a Hubbard U. D3 adds an attraction between pairs of atoms, whose strength goes by their elements and their numbers of neighbours. It is used with Becke–Johnson damping and without its three-body term. D4 has one, but its pair terms differ too, since they depend on charges and have other fitted numbers. In the binding between layers, chains or molecules, that difference outweighed the triples in about half of 38 crystals that we compared. For some elements the pairs' strength can change abruptly with the number of neighbours, which put steps of up to 75 meV per atom in the energies of their measured crystals as we scaled the cells. Such steps turned up with Cr, Mn, Fe, Co, Ni, Ge, Mo, Tc, Ru, Pd, In, Sn, W, Re, Tl and Pb, though seldom with some of them.", "caveats": ["Holding 4f in the core leaves false steps in formation energy. Beyond La's own error against measurement, our sesquioxides in plain r²SCAN are bound too weakly by 0.4 eV for each Pr, 0.25 for Nd and 0.1 for Sm, and too strongly by up to 0.1 for Tb to Er and 0.2 for Tm.", "The steps are smaller in alloys. The energy above competing phases mostly cancels these steps. A frozen 4f shell overstates the lanthanides' contraction. In our r²SCAN tests against measured cells, insulators' volumes were typically 2% too large with Pr or Nd and 1 to 2% too small with Dy to Tm, against 0.5% too large with Y, La or Lu.", "Our PAW files hold the 4f electrons of Sm in the core, as those of a trivalent ion, so its 4f moments and levels are left out unless a method treats that shell by name."]}, "notes": ["Sm is calculated as trivalent, with its 4f electrons held in the core, so their moment and levels are left out. Its PAW file is pslibrary's, regenerated by Quantum ESPRESSO 7.5's atomic code with an added f projector that was set by agreement with VASP.", "Holding 4f in the core leaves false steps in formation energy. Beyond La's own error against measurement, our sesquioxides in plain r²SCAN are bound too weakly by 0.4 eV for each Pr, 0.25 for Nd and 0.1 for Sm, and too strongly by up to 0.1 for Tb to Er and 0.2 for Tm. Gd's and Lu's, with 4f in the valence, are 0.15 and 0.2 too weak on that scale. The steps are smaller in alloys. The energy above competing phases mostly cancels these steps. A frozen 4f shell overstates the lanthanides' contraction. In our r²SCAN tests against measured cells, insulators' volumes were typically 2% too large with Pr or Nd and 1 to 2% too small with Dy to Tm, against 0.5% too large with Y, La or Lu."], "values": {"volume_Å3_per_atom": 11.75, "density_g_per_cm3": 5.78, "band_gap_eV": 6.47, "least_direct_gap_eV": 6.52, "magnetic_order_without_4f_moments": "none"}, "structure": {"cell": {"a": 6.332, "b": 6.875, "c": 8.027, "beta": 126.2}, "sites": [["Sm", "4e", 0.1826, 0.1561, 0.2814], ["P", "4e", 0.3113, 0.6619, 0.1977], ["O", "4e", 0.1183, 0.6649, 0.6174], ["O", "4e", 0.1891, 0.5033, 0.2509], ["O", "4e", 0.3391, 0.6034, 0.0267], ["O", "4e", 0.4078, 0.2113, 0.1216]], "relaxed_in": "r²SCAN+D3", "starting_structure": "a measured one from the Crystallography Open Database", "before_relaxation": {"space_group": "P2_1/c", "cell": {"a": 6.365, "b": 6.888, "c": 8.049, "beta": 126.3}, "sites": [["Sm", "4e", 0.1834, 0.1564, 0.2815], ["P", "4e", 0.3096, 0.6618, 0.1966], ["O", "4e", 0.1186, 0.6659, 0.6178], ["O", "4e", 0.1906, 0.502, 0.2501], ["O", "4e", 0.3354, 0.6025, 0.0252], ["O", "4e", 0.4104, 0.2125, 0.1217]]}}, "measured": ["Measured at an unlisted temperature: a = 6.365 Å, b = 6.888 Å, c = 8.049 Å and β = 126.30° (Ni et al., American Mineralogist 80, 21, 1995; COD 9001651). The relaxed volume is 0.8% smaller. In the measured cell, the relaxed fractional coordinates put every atom within 0.02 Å of its measured place."], "notes_on_the_results": {"notes": ["Relaxed SmPO₄: space group P2_1/c, 24 atoms in the primitive cell, 11.75 Å³ per atom, 5.78 g/cm³", "Neighbours: Sm has 9 O at 2.39 to 2.76 Å [1 more O at 3.18 Å]. P has 4 O (1 at 1.53, 2 at 1.54 and 1 at 1.55 Å). O1 has 1 P at 1.55 Å and 3 Sm (1 at 2.48, 1 at 2.58 and 1 at 2.76 Å). O2 has 1 P at 1.54 Å and 2 Sm at 2.40 and 2.45 Å. O3 has 1 P at 1.54 Å and 2 Sm at 2.40 and 2.48 Å. O4 has 1 P at 1.53 Å and 2 Sm at 2.39 and 2.45 Å.", "Formation energy: −3.315 eV per atom, from rhombohedral Sm (space group R-3m), black P (space group Cmce; measured enthalpies start from red P or else from white P, which lies higher) and O₂ molecules.", "Magnetism: no moments survive from a start with parallel spins. Sm's 4f moment is left out, since its 4f electrons are held in the core.", "Band gap (r²SCAN+D3): 6.47 eV, indirect, from the zone-boundary point k = (0.5, 0, 0) to Γ. The least direct gap is 6.52 eV, at Γ. Here k is in the reciprocal axes of the conventional cell."]}, "run_times": {"this_calculation": ["The learned potential PET-OMat, first guess at the structure, which DFT may not use (24 atoms): 10 s on 4 vCPUs (AMD EPYC).", "Our DFT code, r²SCAN+D3 single point (24 atoms, 36 k-points, spin-polarised): 18 s on 4 vCPUs (AMD EPYC).", "Our DFT code, r²SCAN+D3 single point (24 atoms, 144 k-points): 21 s on 16 vCPUs (Intel Xeon).", "Our DFT code, r²SCAN+D3 relaxation (24 atoms, 36 k-points, 5 steps): 16 s on 16 vCPUs (Intel Xeon).", "Our DFT code, r²SCAN+D3 single point with band energies (24 atoms, 36 k-points, bands at 98 k-points): 28 s on 16 vCPUs (Intel Xeon).", "Our DFT code, r²SCAN+D3 single point with band energies (24 atoms, 36 k-points, bands at 10 k-points): 11 s on 4 vCPUs (AMD EPYC).", "s-dftd3, D3 dispersion energies at several volumes (24 atoms): 1 s on 4 vCPUs (AMD EPYC).", "Together these used 20 vCPU-minutes."]}}